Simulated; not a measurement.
{"series": "Crystals in Cmcm with 2+2 Li and 2 X in the primitive cell: Hall coefficients", "what_changes": "the element X, and at times its site or the structure's type", "about": "These values are gathered from the members' own records, and the series may have further members that aren't given here. A pair of members is compared in the methods that have both. The methods disagree on it if two put it in opposite orders, each by more than any stated margin, and it's otherwise too close to tell if one is within that margin. Signs are counted likewise. A percentage is null where the mean size is within the margin. Agreement between methods doesn't show that they're right.", "quantities": [{"quantity": "the mean weak-field Hall coefficient at 295 K, for equal mean free paths, in 1e-10 m³/C", "methods_and_checks": ["Plane-wave PAW DFT, on perfect crystals at zero pressure, some of which may really be disordered, or stable only at another pressure or temperature. The main method is r²SCAN. Every method takes the main one's 0 K lattice. The transport is semiclassical, and the scattering isn't calculated: all states are assumed to have equal paths. The mean is a third of the Hall tensor's trace, and is negative for electrons. Our Hall coefficients missed their lab check, which was fixed beforehand for equal paths. In 15 nonmagnetic compounds at room temperature, two of them silicides and none an aluminide, the main method's differed from the measured ones by a median 59%, with one sign wrong, and 5 of 14 elements' signs were wrong too. For equal times the compounds' differed by 57%, with no sign wrong. With the phonons' own scattering they differed by 39%, with no sign wrong, in the 14 that gave a value. Most of the measurements are of films or were read off figures, and three doubtful ones were left out. Other studies of three of our worst misses, which we looked for only afterwards, differ from those used by up to tenfold and lie nearer to ours, so these figures may overstate our errors up to twofold."], "members": [{"member": "Li2Ga (Cmcm)", "note": "For a field along at least one axis, the Hall coefficient's sign depends on the scattering.", "r²SCAN": 1.37, "PBEsol": 1.5, "LAK": 1.5, "HSE06": 1.32, "r²SCAN with spin–orbit coupling": 1.36}, {"member": "Li2In (Cmcm)", "r²SCAN": 2.58, "PBEsol": 2.52, "LAK": 2.5, "HSE06": 2.61, "r²SCAN with spin–orbit coupling": 2.43}, {"member": "Li2Tl (Cmcm)", "r²SCAN": 1.8, "PBEsol": 1.78, "LAK": 1.84, "HSE06": 1.82, "r²SCAN with spin–orbit coupling": 0.97}], "agreement": {"margin": 0.05, "all methods": {"on_each_member's_sign": {"agree": 3, "disagree": 0}, "on_each_pair's_order": {"agree": 2, "disagree": 1}}, "PBEsol against r²SCAN": {"on_each_member's_sign": {"agree": 3, "disagree": 0}, "on_each_pair's_order": {"agree": 3, "disagree": 0}, "mean_difference": 0.0167, "mean_absolute_difference_as_percent_of_the_mean_size": 3.7, "mean_absolute_difference_in_changes_between_members_as_percent_of_their_mean_size": 15.7}, "LAK against r²SCAN": {"on_each_member's_sign": {"agree": 3, "disagree": 0}, "on_each_pair's_order": {"agree": 3, "disagree": 0}, "mean_difference": 0.03, "mean_absolute_difference_as_percent_of_the_mean_size": 4.3, "mean_absolute_difference_in_changes_between_members_as_percent_of_their_mean_size": 17.4}, "HSE06 against r²SCAN": {"on_each_member's_sign": {"agree": 3, "disagree": 0}, "on_each_pair's_order": {"agree": 3, "disagree": 0}, "mean_difference": 0.0, "mean_absolute_difference_as_percent_of_the_mean_size": 1.7, "mean_absolute_difference_in_changes_between_members_as_percent_of_their_mean_size": 6.6}, "r²SCAN with spin–orbit coupling against r²SCAN": {"on_each_member's_sign": {"agree": 3, "disagree": 0}, "on_each_pair's_order": {"agree": 2, "disagree": 1}, "mean_difference": -0.33, "mean_absolute_difference_as_percent_of_the_mean_size": 17.2, "mean_absolute_difference_in_changes_between_members_as_percent_of_their_mean_size": 67.8}}}, {"quantity": "the mean weak-field Hall coefficient at 295 K, for equal relaxation times, in 1e-10 m³/C", "methods_and_checks": ["Plane-wave PAW DFT, on perfect crystals at zero pressure, some of which may really be disordered, or stable only at another pressure or temperature. The main method is r²SCAN. Every method takes the main one's 0 K lattice. The transport is semiclassical, and the scattering isn't calculated: all states are assumed to have equal times. The mean is a third of the Hall tensor's trace, and is negative for electrons. Our Hall coefficients missed their lab check, which was fixed beforehand for equal paths. In 15 nonmagnetic compounds at room temperature, two of them silicides and none an aluminide, the main method's differed from the measured ones by a median 59%, with one sign wrong, and 5 of 14 elements' signs were wrong too. For equal times the compounds' differed by 57%, with no sign wrong. With the phonons' own scattering they differed by 39%, with no sign wrong, in the 14 that gave a value. Most of the measurements are of films or were read off figures, and three doubtful ones were left out. Other studies of three of our worst misses, which we looked for only afterwards, differ from those used by up to tenfold and lie nearer to ours, so these figures may overstate our errors up to twofold."], "members": [{"member": "Li2Ga (Cmcm)", "note": "For a field along at least one axis, the Hall coefficient's sign depends on the scattering.", "r²SCAN": 0.724, "PBEsol": 0.701, "LAK": 0.736, "HSE06": 0.79, "r²SCAN with spin–orbit coupling": 0.748}, {"member": "Li2In (Cmcm)", "r²SCAN": 1.32, "PBEsol": 1.49, "LAK": 1.33, "HSE06": 1.31, "r²SCAN with spin–orbit coupling": 0.985}, {"member": "Li2Tl (Cmcm)", "r²SCAN": 1.15, "PBEsol": 1.21, "LAK": 1.17, "HSE06": 1.21, "r²SCAN with spin–orbit coupling": 0.113}], "agreement": {"margin": 0.05, "all methods": {"on_each_member's_sign": {"agree": 3, "disagree": 0}, "on_each_pair's_order": {"agree": 2, "disagree": 1}}, "PBEsol against r²SCAN": {"on_each_member's_sign": {"agree": 3, "disagree": 0}, "on_each_pair's_order": {"agree": 3, "disagree": 0}, "mean_difference": 0.069, "mean_absolute_difference_as_percent_of_the_mean_size": 7.9, "mean_absolute_difference_in_changes_between_members_as_percent_of_their_mean_size": 32.4}, "LAK against r²SCAN": {"on_each_member's_sign": {"agree": 3, "disagree": 0}, "on_each_pair's_order": {"agree": 3, "disagree": 0}, "mean_difference": 0.014, "mean_absolute_difference_as_percent_of_the_mean_size": 1.3, "mean_absolute_difference_in_changes_between_members_as_percent_of_their_mean_size": 1.7}, "HSE06 against r²SCAN": {"on_each_member's_sign": {"agree": 3, "disagree": 0}, "on_each_pair's_order": {"agree": 3, "disagree": 0}, "mean_difference": 0.0387, "mean_absolute_difference_as_percent_of_the_mean_size": 4.3, "mean_absolute_difference_in_changes_between_members_as_percent_of_their_mean_size": 12.8}, "r²SCAN with spin–orbit coupling against r²SCAN": {"on_each_member's_sign": {"agree": 3, "disagree": 0}, "on_each_pair's_order": {"agree": 2, "disagree": 1}, "mean_difference": -0.449, "mean_absolute_difference_as_percent_of_the_mean_size": 43.7, "mean_absolute_difference_in_changes_between_members_as_percent_of_their_mean_size": 178.0}}}, {"quantity": "the transverse magnetoresistance at 295 K, in 10 T and for a path of 10 nm, in %", "methods_and_checks": ["Plane-wave PAW DFT, on perfect crystals at zero pressure, some of which may really be disordered, or stable only at another pressure or temperature. The main method is r²SCAN. Every method takes the main one's 0 K lattice. The transport is semiclassical, and the scattering isn't calculated: all states are assumed to have equal paths. It's a mean over three axes at right angles, and has no lab check."], "members": [{"member": "Li2Ga (Cmcm)", "note": "In PBEsol the program warned that the magnetoresistance hadn't converged for some directions of the field.", "r²SCAN": 1.1, "PBEsol": 1.3, "LAK": 1.2, "HSE06": 1.1, "r²SCAN with spin–orbit coupling": 1.3}, {"member": "Li2In (Cmcm)", "r²SCAN": 1.8, "PBEsol": 1.8, "LAK": 1.8, "HSE06": 1.8, "r²SCAN with spin–orbit coupling": 1.7}, {"member": "Li2Tl (Cmcm)", "r²SCAN": 1.6, "PBEsol": 1.6, "LAK": 1.6, "HSE06": 1.6, "r²SCAN with spin–orbit coupling": 1.2}], "agreement": {"margin": 0.01, "all methods": {"on_each_member's_sign": {"agree": 3, "disagree": 0}, "on_each_pair's_order": {"agree": 2, "disagree": 1}}, "PBEsol against r²SCAN": {"on_each_member's_sign": {"agree": 3, "disagree": 0}, "on_each_pair's_order": {"agree": 3, "disagree": 0}, "mean_difference": 0.0667, "mean_absolute_difference_as_percent_of_the_mean_size": 4.4, "mean_absolute_difference_in_changes_between_members_as_percent_of_their_mean_size": 28.6}, "LAK against r²SCAN": {"on_each_member's_sign": {"agree": 3, "disagree": 0}, "on_each_pair's_order": {"agree": 3, "disagree": 0}, "mean_difference": 0.0333, "mean_absolute_difference_as_percent_of_the_mean_size": 2.2, "mean_absolute_difference_in_changes_between_members_as_percent_of_their_mean_size": 14.3}, "HSE06 against r²SCAN": {"on_each_member's_sign": {"agree": 3, "disagree": 0}, "on_each_pair's_order": {"agree": 3, "disagree": 0}, "mean_difference": 0.0, "mean_absolute_difference_as_percent_of_the_mean_size": 0.0, "mean_absolute_difference_in_changes_between_members_as_percent_of_their_mean_size": 0.0}, "r²SCAN with spin–orbit coupling against r²SCAN": {"on_each_member's_sign": {"agree": 3, "disagree": 0}, "on_each_pair's_order": {"agree": 2, "disagree": 1}, "mean_difference": -0.1, "mean_absolute_difference_as_percent_of_the_mean_size": 15.6, "mean_absolute_difference_in_changes_between_members_as_percent_of_their_mean_size": 85.7}}}]}